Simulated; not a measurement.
{"formula": "La2Ti2O7", "space_group": "Cmc2_1", "property": "surface energy and band edges", "of": {"face": "(1 0 0)", "termination": "La2Ti2O7, with La2Ti2O7 at 1.95 Å beneath it as cut"}, "method": {"name": "r²SCAN on a slab, with HSE06 for the band edges that are marked so", "program": "dft", "known_error": "In our tests on ten faces, ionisation energies were on average 0.4 eV off in HSE06 and 0.8 in r²SCAN, and up to 1.1 and 1.7 too low (MgO), and seven faces' affinities 0.3 and 0.4 eV off on average, and up to 0.9 and 1.2; the surface energy is untested."}, "notes": ["The band edges are the crystal's own, and leave out the face's states in the gap.", "The cut breaks 19.6 La–O (2.42 to 3.08 Å) and 5.6 Ti–O (1.98 Å) bonds per nm², for the two new faces together.", "The slab is bare and stoichiometric. A learned potential (PET-OMat) chose its cut and starting positions, from which r²SCAN relaxed it, with its middle held. A reconstruction may have been missed.", "The remaining notes are on the crystal's structure and ground state.", "A real form can lie above another if it is made at high pressure or temperature. DFT can also misrank two forms, as r²SCAN puts rutile above anatase, and hcp Co above bcc.", "In a wide-gap oxide of Ti, V, Nb, Ta, Mo or W, the gap in r²SCAN is typically 0 to 15% below the measured edge of absorption, by our tests."], "caution": "Some of these results are doubtful; see the notes after them.", "values": {"surface_energy_J_per_m2": 1.19, "ionisation_energy_eV": 5.5, "electron_affinity_eV": 2.21, "ionisation_energy_hse06_eV": 6.13, "electron_affinity_hse06_eV": 1.69, "gap_at_face_eV": 3.0, "filled_surface_states_above_valence_top_eV": 0.29, "tensile_surface_stress_averaged_over_directions_N_per_m": 1.1, "outer_atoms_move_out_from_slab_middle_A": {"La": -0.13, "Ti": -0.17, "O": {"least": -0.44, "greatest": 0.29}}}, "structure": {"cell": {"a": 3.909, "b": 25.591, "c": 5.581}, "sites": [["La", "4a", 0, 0.0525, 0], ["La", "4a", 0, 0.2022, 0.4169], ["Ti", "4a", 0, 0.337, 0.458], ["Ti", "4a", 0, 0.4392, 0.9972], ["O", "4a", 0, 0.0497, 0.527], ["O", "4a", 0, 0.1536, 0.9998], ["O", "4a", 0, 0.2805, 0.6734], ["O", "4a", 0, 0.2975, 0.1935], ["O", "4a", 0, 0.383, 0.8089], ["O", "4a", 0, 0.4077, 0.3166], ["O", "4a", 0, 0.4889, 0.7369]], "relaxed_in": "r²SCAN", "starting_structure": "a measured one from the Crystallography Open Database", "slab": {"atoms": 198, "thickness_A": 17.6, "surface_cell": {"a": 5.58, "b": 25.59, "gamma": 90.0}}}, "ground_state": {"method": "r²SCAN", "program": "dft", "energy_above_hull_meV_per_atom": 7, "magnetic_order": "none"}, "notes_on_the_results": {"notes": ["The surface stress isn't converged with thickness: a thinner slab gives 1.4 N/m.", "The remaining notes are on the crystal's structure and ground state.", "The crystal lies 7 meV per atom above another structure of this formula, a measured one (COD 1001022) in space group P2_1."]}, "run_times": {"this_property": ["The learned potential PET-OMat, first guess at the structure, which DFT may not use (22 atoms): 11 s on 4 vCPUs (AMD EPYC).", "The learned potential PET-OMat, screening and relaxations of candidate slabs, 4 runs: from 8 s (at most 128 atoms) to 9.6 min (at most 128 atoms, 13 faces) on 16 vCPUs (AMD EPYC), summing to 14 min.", "r²SCAN relaxation in a fixed cell, 6 runs (cell with vacuum): from 13 s (22 atoms, 15 k-points, 7 steps) to 4.3 min (198 atoms, 3 k-points, 8 steps) on 16 vCPUs (AMD EPYC), summing to 10 min.", "r²SCAN single point, 5 runs (22 atoms): from 17 s (12 k-points, cell with vacuum) to 29 s (52 k-points) on 4 vCPUs (AMD EPYC), summing to 2.1 min.", "r²SCAN single point, 7 runs (cell with vacuum): from 17 s (66 atoms, 3 k-points) to 2.3 min (198 atoms, 4 k-points) on 16 vCPUs (AMD EPYC), summing to 6.6 min.", "r²SCAN single point with band energies, 3 runs (cell with vacuum): from 48 s (44 atoms, 24 k-points, bands at 33 k-points) to 5.7 min (198 atoms, 4 k-points, bands at 13 k-points) on 16 vCPUs (AMD EPYC), summing to 9.4 min.", "r²SCAN single point with band energies (22 atoms, 36 k-points, bands at 1 k-point): 16 s on 4 vCPUs (AMD EPYC).", "HSE06 single point with band energies (22 atoms, 36 k-points, bands at 2 k-points): 43 s on 16 vCPUs (AMD EPYC).", "HSE06 single point, 2 runs (cell with vacuum): 2.9 min (22 atoms, 12 k-points) and 40 min (66 atoms, 3 k-points) on 16 vCPUs (AMD EPYC).", "HSE06 single point (132 atoms, 3 k-points, cell with vacuum): 82 min on 32 vCPUs (Intel Xeon).", "Together these used 66 vCPU-hours.", "These runs were for 3 cuts of its faces together."]}}